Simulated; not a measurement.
{"formula": "BaBiZnF7", "space_group": "P2_1/c", "property": "orbital make-up of the electronic states", "method": {"name": "r²SCAN, with Löwdin's projections of the states", "program": "our DFT code", "known_error": "In our tests on 61 crystals, our DFT code and VASP agreed within 0.05 eV on a centre and 1 point on a share nine times in ten, but another choice of orbitals often changes a share by 10 to 60% of itself, and typically moves a centre by 0.1 eV, or by 0.3 for an early metal's d and 0.7 for a metal's p."}, "notes": ["Our DFT code projects the states on free atoms' orbitals, made orthogonal by Löwdin's method, and our own script averages over energy, so counts and shares are approximate.", "A shell's centre is the mean energy of the middle 80% of its filled states, over all its element's atoms, and its marks are the means around their 10% and 90% points. Its count includes its share of the bonds, so a formally empty shell has one too.", "What a shell has below the lowest energy that is counted, as in the 2s bands of N, O and F, is left out, so its count can be short.", "In our tests against measurement (in arXiv:1505.05245 and arXiv:2007.11150), r²SCAN put the d states of Zn and Cd 1.6 to 3.2 eV too high.", "Energies are from the valence-band top, and states are counted down to −12 eV, or −17 for Ba 5p, Bi 6s and Zn 3d. A shell may have gaps between its marks, so its centre is a mean and needn't be a level. Weight in a distant band can pull a mark far out, and the centre too.", "The shares of the highest filled and the lowest empty state are means over any states that are degenerate with them. Those within 0.3 eV can differ, since a flatter band nearby can outweigh that state.", "The rest of the states lies in shells that aren't named, such as most elements' outer s, or in no orbital, as between the atoms. Most metals' empty p shells aren't projected on, so their neighbours' counts and shares take in part of that weight.", "The empty d shell of Ba is projected on for the shares, and not for the counts.", "The d shell of Ba is wide enough to take in part of the neighbours' states, so its weight in the filled states can be too high.", "These states are calculated without spin–orbit coupling, which would split Ba 5p and Bi 6p.", "The remaining notes are on the crystal's structure and ground state.", "Without spin–orbit coupling, the gap in r²SCAN of a compound of Pb, Bi or Po can be far wider than the real one, as it is in PbTe and Bi₂Te₃.", "With spin–orbit coupling a gap in r²SCAN is usually too narrow, so it needn't be nearer the real one than the gap without."], "caution": "The crystal's structure or ground state is in some doubt; see the notes after the results.", "values": {"filled_shells": {"Ba 5p": {"electrons_per_atom": 6.0, "centre_eV": -9.4, "lower_mark_eV": -9.5, "upper_mark_eV": -8.4}, "Bi 6s": {"electrons_per_atom": 1.9, "centre_eV": -6.94, "lower_mark_eV": -8.9, "upper_mark_eV": -0.2}, "Bi 6p": {"electrons_per_atom": 1.0, "centre_eV": -3.81, "lower_mark_eV": -4.7, "upper_mark_eV": -2.3}, "Zn 3d": {"electrons_per_atom": 10.0, "centre_eV": -3.05, "lower_mark_eV": -4.4, "upper_mark_eV": -0.8}, "F 2p": {"electrons_per_atom": 5.7, "centre_eV": -2.46, "lower_mark_eV": -4.4, "upper_mark_eV": -1.0}}, "shares_within_0.3_eV_of_the_valence_band_top_percent": {"F 2p": 70, "Bi 6s": 17, "Zn 3d": 10, "Bi 6p": 1, "Ba 5d": 1, "the rest": 1}, "shares_within_0.3_eV_of_the_conduction_band_bottom_percent": {"Bi 6p": 63, "F 2p": 15, "Ba 5d": 4, "Bi 6s": 1, "the rest": 18}, "shares_of_the_highest_filled_state_percent": {"F 2p": 72, "Bi 6s": 21, "Zn 3d": 5, "Bi 6p": 1, "the rest": 1}, "shares_of_the_lowest_empty_state_percent": {"Bi 6p": 62, "F 2p": 15, "Ba 5d": 6, "Bi 6s": 1, "the rest": 17}}, "structure": {"cell": {"a": 5.61, "b": 10.95, "c": 9.645, "beta": 93.61}, "sites": [["Ba", "4e", 0.2499, 0.1564, 0.0274], ["Bi", "4e", 0.2734, 0.5766, 0.1365], ["Zn", "4e", 0.2109, 0.6485, 0.7893], ["F", "4e", -0.0002, 0.2059, 0.2761], ["F", "4e", 0.0946, 0.5513, 0.6335], ["F", "4e", 0.0833, 0.1142, 0.5912], ["F", "4e", 0.3187, 0.7289, 0.9705], ["F", "4e", 0.3518, 0.0048, 0.3865], ["F", "4e", 0.3934, 0.5173, 0.3484], ["F", "4e", 0.4843, 0.7564, 0.7244]], "relaxed_in": "r²SCAN", "starting_structure": "a calculated one from the Materials Project"}, "ground_state": {"method": "r²SCAN", "program": "our DFT code", "energy_above_hull_meV_per_atom": 31, "magnetic_order": "none"}, "notes_on_the_results": {"notes": ["The highest energy at which Ba 5p holds most of the states is −9.26 eV, and the next band begins 0.45 eV above that.", "The remaining notes are on the crystal's structure and ground state.", "The crystal's relaxation moved far from the starting structure.", "The ground state's band edges weren't searched for again with spin–orbit coupling, so its gap with that may be too wide."]}, "run_times": {"this_property": ["Our DFT code, r²SCAN single point with density of states, 2 runs (40 atoms, 45 k-points, 300-point k-mesh for the density of states): 78 s to 4.2 min each on 16 vCPUs.", "Of these, the runs added for the analysis of the shells (methods run: r²SCAN) used 21 vCPU-minutes.", "Of these, the runs added for the analysis of the band edges (methods run: r²SCAN) used 68 vCPU-minutes.", "A calculation may also rest on runs that weren't added for it."]}}